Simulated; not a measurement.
{"fragment": "Ti(CH3NCH2)(N(CH3)2)", "formula": "TiC4H11N2", "covered_by": "C*, 12 in the cell, or 8.6 a nm²", "face": "Al₃Ti(110)", "about": "Part of a network of reactions for the thermal atomic layer deposition of Al3Ti on itself. The slab was cut from the crystal at rev-vdW-DF2's lattice (a = 3.833, c = 8.610 Å), and is 8.1 Å thick, with its lowest 57% of atoms held and Al outermost. In rev-vdW-DF2 it had the lowest surface energy of 23 endings of 9 low-index faces that aren't polar, each in its smallest cell, at chemical potentials midway between those of the film's equilibria with its two neighbouring solids. In rev-vdW-DF2's tests of this slab with Cl, CO and an adatom, a finer k-mesh than the energies' moved an energy of adsorption by up to 0.03 eV (1.9%), a wider cell (where the site was the same) by 0.007 eV (0.5%), and more held layers by 0.07 eV (4.5%), where the percentages are of those energies' mean size.", "method": "Plane-wave PAW DFT in our DFT code. rev-vdW-DF2 made the structures and vibrations, from starts that learned potentials proposed, and r²SCAN+rVV10, optB88-vdW and RPBE are single points on those structures. optB88-vdW is close kin to rev-vdW-DF2, so their agreement shows little. RPBE has no dispersion, so it binds large fragments too weakly, to the slab and to each other. A star marks what is adsorbed. Energies are electronic, with no zero-point energy unless they say so. PET-MAD ran with D3 dispersion. The slab is Al66Ti18, with its lowest 48 atoms held, in a cell of 1.40 nm² by 25 Å, with a dipole correction. Its k-mesh is 2×2 shifted for structures and 3×3 shifted for energies, which are extrapolated from a Gaussian smearing of 0.2 eV. Each energy had a search for lower electronic states. rev-vdW-DF2's also tested for a magnet, and the other methods have spin only where it found one. In a bond or a structure the slab's atoms are marked (s) and the layer's (l), and z is from the slab's highest atom under the layer alone. Atoms count as bonded within 1.22 times the sum of their covalent radii plus 0.1 Å, and hollows of different stacking aren't told apart. Wavenumbers are with the slab held still, so by the reduced mass the stretch of a bond to one of its atoms is too low, by up to about half where that atom is much the lighter. The layer is held still too, so the stretch of a heavy atom's bond to one of its light atoms can be several times too low. The layer's copies are spectators, and whatever the equation names is added to them. Every structure has that same count, which stay whole on the slab but are arranged anew, and its energy is taken against the layer alone, as its own search arranged it, which needn't be the lowest way. What is added can squeeze the spectators into the rest of a small cell, which can cost more than on a wide face at this coverage. Only a metal atom that is added, bare or in a complex, may bond to spectators, and not if one of its ligands is their like. Any other bond to one counts as another species, and so as another step. Whether such a layer would form, or last at a process's temperature, isn't tested here.", "the_layer_alone_in_rev-vdW-DF2": {"copies_by_their_bonds": {"C to 4 Al and 1 Ti": 6, "C to 4 Al and 2 Ti": 3, "C to 3 Al and 1 Ti": 2, "C to 3 Al and 2 Ti": 1}, "copies_under_a_slab_atom": 6, "it_rebuilds_the_face": "It moves atoms of the slab by up to about 1.6 Å."}, "known_errors": ["Against 9 binding energies of H, O and small molecules on Ru, Rh and Ir, derived from measurements, the mean absolute error was 0.33 eV (29% of the mean size) in rev-vdW-DF2, 0.49 (43%) in r²SCAN+rVV10, 0.33 (29%) in optB88-vdW and 0.29 (25%) in RPBE. In rev-vdW-DF2, all of them were too strong. RPBE's error is mostly that of NH₃ and two alkanes, which it binds too weakly or not at all. In rev-vdW-DF2, 7 differences between them of over 0.2 eV (0.61 on average) were 25% off, and 100% had the right sign. So rev-vdW-DF2 missed our pass mark (0.2 eV and 25%, with differences under 50% off and 85% right in sign). Trends between faces are barely tested. No measured case had a halogen, a precursor or a large ligand, or was on Mo or a compound.", "In all 26 whole reactions that were checked against tabulated enthalpies (of metal halides, carbonyls and RuO₄), all four methods put the way from the gaseous precursor to the film too far uphill, by a mean 1.6 to 1.9 eV a molecule (47% to 57% of the mean size). Their spread doesn't show this error, and how it's shared among the steps is unknown.", "That check is of clean faces. Among spectators only two values were checked, water's binding among O on Ru and CO's barrier to burning among O on Rh (with 0.44 of a layer, against the measured 0.5), and the mean absolute error was 0.18 eV (20% of the mean size) in rev-vdW-DF2, 0.33 (37%) in r²SCAN+rVV10, 0.18 (21%) in optB88-vdW and 0.27 (30%) in RPBE. These are too few for a pass.", "A lower arrangement may exist. A fragment that is no step's reactant has seldom had such a start.", "Of 161 random states and tops on covered faces, a search twice as long from another seed found one lower by over 0.1 eV for 29 (18%), by 1.12 eV at most, and only a higher one for 25. It found one for 1 of the 2 that had none.", "In 14 random cases with no spin in the narrower cells, VASP's r²SCAN+rVV10 gave the saddles' heights over their two ends within 0.008 eV of this program's on average (1.0% of their mean size), and 0.04 eV at worst."], "search": "The learned potential PET-MAD relaxed 124 starts, and then 64 changes to the lowest. Some were set aside, as two spectators came within bonding distance (41 starts); one of the slab's atoms left its site (13 starts); it bonded to a spectator (1 start). Another learned potential relaxed the lowest again. DFT relaxed 5 of the proposed structures.", "reaction": "Ti(solid) + 4 CH4(g) + 2 NH3(g) → Ti(CH3NCH2)(N(CH3)2)* + 5.5 H2(g)", "its_energy_eV": {"covered": {"rev-vdW-DF2": 0.34, "r²SCAN+rVV10": 0.33, "optB88-vdW": 0.25, "RPBE": 2.56, "range": "2.31 eV, 266% of their mean size (0.09 eV without RPBE)", "signs": "agree"}, "clean": {"rev-vdW-DF2": 1.62, "r²SCAN+rVV10": 1.82, "optB88-vdW": 1.45, "RPBE": 3.59}}, "rise_from_the_clean_face_eV": {"rev-vdW-DF2": -1.28, "r²SCAN+rVV10": -1.49, "optB88-vdW": -1.2, "RPBE": -1.04, "range": "0.45 eV, 36% of their mean size (0.29 eV without RPBE)", "signs": "agree"}, "in_rev-vdW-DF2": {"bonded": "Ti to 4 Al; C to 1 Al; N to 1 Al (×2); Ti to a spectator's C (×2)", "bonded_on_the_clean_face": "Ti to 4 Al and 1 Ti; C to 1 Al; N to 1 Al (×2)", "bonds_to_the_slab_Å": {"Ti1–Al(s)": [2.58, 2.75, 2.88, 2.94], "C2–Al(s)": [2.04], "N5–Al(s)": [1.93], "N14–Al(s)": [1.97]}, "own_bonds_Å": {"Ti1–N5": 2.12, "C2–N5": 1.49, "N5–C6": 1.47, "Ti1–N14": 2.23, "C10–N14": 1.48, "N14–C15": 1.48}, "bader_charge_e": -0.57, "bader_charges_e": {"Ti1": 1.61, "C2": -0.35, "N5": -1.38, "C6": 0.31, "C10": 0.28, "N14": -1.35, "C15": 0.3}, "work_function_eV": {"the_layer_alone": 4.08, "with_it": 3.62}, "to_the_nearest_spectators_Å": ["Ti1–C(l) 1.89", "Ti1–C(l) 2.15", "H11–C(l) 2.44"], "structure_Å": "Ti1 0.00 0.00 0.08; C2 -0.45 -2.73 0.86; H3 -1.27 -2.35 1.49; H4 -0.18 -3.72 1.27; N5 0.73 -1.82 0.90; C6 1.36 -1.70 2.22; H7 2.23 -1.03 2.16; H8 1.68 -2.69 2.59; H9 0.65 -1.28 2.97; C10 -2.39 0.34 1.91; H11 -2.83 -0.44 1.27; H12 -1.81 -0.12 2.73; H13 -3.22 0.90 2.38; N14 -1.53 1.24 1.11; C15 -0.97 2.27 2.02; H16 -0.34 2.98 1.46; H17 -0.34 1.80 2.80; H18 -1.78 2.83 2.52; Al(s) 0.25 -0.73 -2.56; Al(s) 1.77 -2.13 -0.70; Al(s) 0.55 2.07 -1.36; Al(s) -2.08 1.95 -0.64; Al(s) -0.87 -3.06 -1.11; C(l) 1.60 1.01 -0.05; C(l) -0.92 0.70 -1.72; C(l) -3.89 -0.80 -0.89"}, "doubts": ["Some of these results are doubtful; see the notes after them."], "notes_on_the_results": {"doubts": ["Ti(CH3NCH2)(N(CH3)2)*, with the layer, moves an atom of the slab by about 1.88 Å, so it doesn't simply lie on the face as that was cut.", "Ti(CH3NCH2)(N(CH3)2)* on the clean face has a moment in r²SCAN+rVV10 that differs from rev-vdW-DF2's by over 2 μB, so that energy may include the slab's own magnetism.", "Ti(CH3NCH2)(N(CH3)2)* on the clean face had the program's warning on its electronic state: unconfirmed state."]}, "run_times": ["a search for a fragment's layers with the learned potential PET-MAD (108 atoms): 3,898 s on 16 vCPUs (AMD EPYC).", "anneals by molecular dynamics, and relaxations with a learned potential, and not DFT (96 atoms): 71 s on one shared H100.", "relaxations with a learned potential, and not DFT, 2 runs (96 to 114 atoms): 2 to 3 s each on one shared H100.", "rev-vdW-DF2 relaxation of a slab in our DFT code, 10 runs (96 to 114 atoms): 70 to 226 s each on 16 vCPUs (AMD EPYC, Intel Xeon).", "rev-vdW-DF2 single point on a slab in our DFT code, with a search for lower electronic states, 5 runs (96 to 114 atoms): 21 to 756 s each on 16 vCPUs (AMD EPYC, Intel Xeon).", "a search for a fragment's poses with the learned potential PET-MAD (102 atoms): 737 s on 16 vCPUs (AMD EPYC).", "a search for a fragment's poses among spectators with the learned potential PET-MAD (114 atoms): 1,333 s on 16 vCPUs (AMD EPYC).", "r²SCAN+rVV10 single point on a slab in our DFT code, with a search for lower electronic states, 2 runs (96 to 114 atoms): 144 to 292 s each on 16 vCPUs (AMD EPYC, Intel Xeon).", "optB88-vdW single point on a slab in our DFT code, with a search for lower electronic states, 2 runs (96 to 114 atoms): 63 to 89 s each on 16 vCPUs (Intel Xeon).", "RPBE single point on a slab in our DFT code, with a search for lower electronic states, 2 runs (96 to 114 atoms): 35 to 84 s each on 16 vCPUs (AMD EPYC, Intel Xeon).", "rev-vdW-DF2 force constants of an adsorbate by finite differences in our DFT code, 3 runs (114 atoms): 483 to 714 s each on 16 vCPUs (AMD EPYC)."]}